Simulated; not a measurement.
{"formula": "Cs4AuI3", "space_group": "Cmmm", "property": "band gap", "method": {"name": "HSE06, without phonons or spin–orbit coupling, but for the values that name the coupling", "program": "dft", "known_error": "In our tests on 150 semiconductors to which it gave 1 to 4 eV, HSE06 missed the measured gap by 0.3 eV on average, and was up to about 1 eV too narrow in ionic ones."}, "notes": ["HSE06's band edges were sought on its k-mesh, at points where the ground state's bands lie at or near their edges, and where its own levels pointed to a narrower gap. So a place that symmetry doesn't fix is usually taken from those bands, and is only rough.", "The change that spin–orbit coupling makes to the gap is from HSE06 made self-consistent with it.", "In our tests on 16 gaps under 4 eV, HSE06 with the coupling was 0.2 eV narrower than measured on average, and it can be 1 eV narrower in an ionic crystal.", "Coordinates of k are in the reciprocal axes of the conventional cell."], "values": {"band_gap_eV": 3.99, "gap_type": "indirect", "valence_top_at": "zone-boundary point k = (0.5, 0.5, 0.5)", "conduction_bottom_at": "zone-boundary point k = (0.5, 0.5, 0)", "least_direct_gap_eV": 4.04, "least_direct_gap_at": "near k = (0.25, 0.06, 0.5)", "band_gap_with_spin_orbit_eV": 3.94, "least_direct_gap_with_spin_orbit_eV": 3.99}, "structure": {"cell": {"a": 10.69, "b": 15.109, "c": 5.342}, "sites": [["Cs", "4g", 0.2615, 0, 0], ["Cs", "4j", 0, 0.2564, 0.5], ["Au", "2c", 0.5, 0, 0.5], ["I", "2d", 0, 0, 0.5], ["I", "4e", 0.25, 0.25, 0]], "relaxed_in": "r²SCAN+rVV10", "starting_structure": "a calculated one from the Alexandria database"}, "ground_state": {"method": "r²SCAN+rVV10", "program": "dft", "energy_above_hull_meV_per_atom": 66, "band_gap_eV": 3.7, "band_gap_with_spin_orbit_eV": 3.62, "magnetic_order": "none"}, "run_times": {"this_property": ["HSE06 single point with band energies, 2 runs (8 atoms, 12 k-points): 6 s (bands at 3 k-points) and 19 s (bands at 8 k-points) on 16 vCPUs.", "HSE06+SOC single point with band energies (8 atoms, 12 k-points, bands at 3 k-points): 95 s on 16 vCPUs (Intel Xeon).", "Together these used 32 vCPU-minutes."]}}